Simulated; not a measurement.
{"formula": "NpTi2O6", "space_group": "C2/m", "property": "Bader charges", "method": {"name": "r²SCAN+U (U = 1 eV on Np and 1.4 eV on Ti), with Bader's analysis of the density", "program": "our DFT code", "known_error": "In our tests on over 100 crystals, our DFT code's and VASP's mean charges of an element differed by 0.01 e in the median, and by about 0.3 e at most, in perchlorates, where our DFT code's match a calculation with all the electrons."}, "notes": ["A Bader charge is not an oxidation state: in a salt it's usually smaller, and in an alloy it also counts how the atoms share the space.", "Our own script averages the atoms' charges, and gives any maximum of the density on a bond between two like atoms of a non-metal or metalloid to those atoms.", "The values leave out spin–orbit coupling.", "The remaining notes are on the crystal's structure and ground state.", "The ground state's moments on neptunium are the spins alone, without the orbital moments that spin–orbit coupling brings. The real moments on neptunium, and their order, may be quite different, or they may vanish.", "r²SCAN+U can choose the wrong magnetic order, or give one to a crystal that really has none."], "caution": "The crystal's structure or ground state is in some doubt; see the notes after the results.", "structure": {"cell": {"a": 9.856, "b": 3.762, "c": 6.91, "beta": 118.96}, "sites": [["Np", "2a", 0, 0, 0], ["Ti", "4i", 0.1772, 0, 0.6109], ["O", "4i", 0.0224, 0, 0.692], ["O", "4i", 0.2782, 0, 0.403], ["O", "4i", 0.3484, 0, 0.897]], "relaxed_in": "r²SCAN+U (U = 1 eV on Np and 1.4 eV on Ti)", "starting_structure": "a calculated one, made by putting other elements into a structure from the Materials Project or the Crystallography Open Database and relaxing it with the learned potential PET-OMat"}, "values": {"mean_charges_e": {"Np": 2.63, "Ti": 2.39, "O": -1.23}, "mean_basin_volumes_Å3": {"Np": 16.2, "Ti": 6.9, "O": 13.7}}, "ground_state": {"method": "r²SCAN+U", "program": "our DFT code", "energy_above_hull_meV_per_atom": 0, "magnetic_order": "ferromagnetic", "kind_of_order_is_decided_in_this_method": false}, "notes_on_the_results": {"notes": ["The remaining notes are on the crystal's structure and ground state.", "Learned potentials relaxed some other structures of this formula and put them higher, and DFT didn't calculate them, so one may still be lower.", "The magnetic order is undecided, since the lowest states are too close to rank with confidence.", "The gap depends on the order: in r²SCAN+U and on the same k-points, another state, with opposed spins and no net moment, has a gap that is 0.07 eV wider."]}, "run_times": {"this_property": ["Our DFT code, r²SCAN+U single point with Bader charges (9 atoms, 576 k-points, spin-polarised): 23 s on 16 vCPUs (AMD EPYC)."]}}